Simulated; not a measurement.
{"formula": "Ba2TaVS6", "space_group": "C2/m", "property": "band gap and magnetic moments under pressure", "method": {"name": "r²SCAN, from cells of slightly less and more volume with the shape and atoms relaxed, at 0 K", "program": "dft", "known_error": "In our tests of r²SCAN on nine mostly stiff crystals without moments, the gap's dE/d ln V was on average 1.0 eV from the measured one and its dE/dP 7 meV per GPa, though a soft crystal's error per GPa can be many times that, and those tests say nothing of a magnet's slopes."}, "notes": ["The slopes leave out spin–orbit coupling, which can change them.", "The remaining notes are on the crystal's structure and ground state.", "r²SCAN can choose the wrong magnetic order, or give one to a crystal that really has none."], "caution": "Some of these results are doubtful; see the notes after them.", "structure": {"cell": {"a": 11.902, "b": 6.807, "c": 12.315, "beta": 112}, "sites": [["Ba", "4i", 0.1282, 0, 0.3698], ["Ba", "4i", 0.2869, 0, 0.8753], ["Ta", "2a", 0, 0, 0], ["Ta", "2d", 0, 0.5, 0.5], ["V", "4i", 0.425, 0, 0.2448], ["S", "4i", 0.2186, 0, 0.0991], ["S", "4i", 0.3664, 0, 0.6087], ["S", "8j", 0.016, 0.2507, 0.8654], ["S", "8j", 0.1224, 0.2537, 0.6397]], "relaxed_in": "r²SCAN", "starting_structure": "a calculated one from the Alexandria database"}, "values": {"gap_slope_with_pressure_meV_per_GPa": -44.6, "gap_slope_with_log_volume_eV": 2.59, "least_direct_gap_slope_with_log_volume_eV": 2.16, "log_moment_slope_with_log_volume": 0.63, "hydrostatic_bulk_modulus_GPa": 58.1}, "ground_state": {"method": "r²SCAN", "program": "dft", "energy_above_hull_meV_per_atom": 25, "band_gap_eV": 0.21, "band_gap_with_spin_orbit_eV": 0.2, "magnetic_order": "antiferromagnetic", "kind_of_order_is_decided_in_this_method": false}, "notes_on_the_results": {"notes": ["With 1% less and more volume (steps of 0.01 in ln V), and the shape and atoms relaxed, in the same magnetic order, the pressure changes by +0.59 and −0.57 GPa, which is a bulk modulus of 58.1 GPa. Each 1% of volume changes a by 0.38%, b by 0.34% and c by 0.38%, and the angles too.", "The r²SCAN gap changes by −26 meV when squeezed and by +26 meV when stretched, so dE/d ln V is 2.59 eV and dE/dP is −44.6 meV per GPa.", "The least direct gap changes by −22 meV when squeezed and by +21 meV when stretched, so its dE/d ln V is 2.16 eV and its dE/dP is −37.1 meV per GPa.", "The integral of the spin density's size, which is 0.22 μB per atom, changes by −0.64% when squeezed and by +0.62% when stretched, so d ln m/d ln V is 0.63.", "Its elastic constants didn't settle whether the structure is mechanically stable, and these results are for it with its symmetry kept.", "The remaining notes are on the crystal's structure and ground state.", "The crystal's relaxation began in space group R-3m with 20 atoms in the primitive cell, and didn't keep that symmetry.", "The magnetic order is undecided, since the states that were compared may fill their orbitals differently.", "The ground state's band edges weren't searched for again with spin–orbit coupling, so its gap with that may be too wide.", "Calculated moments can open a gap as narrow as this crystal's in one that is really a metal, as r²SCAN's do in TaSe₂, though a real gap may also be wider."]}, "run_times": {"this_property": ["r²SCAN relaxation in a fixed cell, 7 runs (40 atoms, 48 k-points, spin-polarised): from 67 s (1 step) to 6.5 min (6 steps) on 16 vCPUs, summing to 24 min.", "r²SCAN single point with band energies, 3 runs (40 atoms, 48 k-points, bands at 42 k-points, spin-polarised): 1.8 to 2.7 min each on 16 vCPUs (Intel Xeon), summing to 6.6 min.", "Together these used 8.1 vCPU-hours."]}}